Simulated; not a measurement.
{"formula": "Mn3Cm2Sb3O14", "space_group": "C2/m", "property": "relaxed structure and formation energy", "method": {"name": "r²SCAN+U (U = 1.7 eV on Mn)", "program": "dft", "known_error": "On oxides and halides with a U in our tests, it missed measured formation enthalpies by 0.03 eV per atom and volumes by 1% on average."}, "notes": ["DFT took every step of the relaxation. No distortion of lower symmetry was looked for, except any that an order of spins or orbitals brings, so the crystal may be unstable against one.", "The values with spin–orbit coupling rest on a further run, with no atom moved and the spins started along c. All the others leave it out. With Pa to Cm we haven't tested the coupling's effect on the formation energy against measurement, and it can differ much between functionals and between programs.", "The hull is built from a list of measured and predicted phases of these elements, in the same method. Most of those were relaxed by a learned potential and then loosely by DFT, which in a few left the potential's cell as it was.", "The energies of the metals with a U, and of O₂, F₂ and Cl₂, each have a shift that is fitted to measured formation enthalpies.", "The density takes Cm's mass number as 247.", "A label such as Mn1 counts that element's sites, in the structure's order.", "Our list of phases has no other structure of this formula, so none was compared.", "Nearly all the compounds of Cm from which the hull is built are copies of like elements' compounds, so a missing competing phase is likelier than usual.", "Curium has no stable isotope, so this crystal is radioactive.", "In our tests on oxides, the gap in r²SCAN with a U missed measured ones by 0.5 eV on average, and was about as often too wide as too narrow.", "With spin–orbit coupling a gap in r²SCAN+U is usually too narrow, so it needn't be nearer the real one than the gap without.", "r²SCAN+U can choose the wrong magnetic order, or give one to a crystal that really has none."], "caution": "Some of these results are doubtful; see the notes after them.", "values": {"formation_energy_eV_per_atom": -2.292, "energy_above_hull_meV_per_atom": 13, "band_gap_eV": 1.26, "gap_is_direct": false, "least_direct_gap_eV": 1.36, "density_g_per_cm3": 7.62, "volume_Å3_per_atom": 12.37, "magnetic_order": "ferrimagnetic", "kind_of_order_is_decided_in_this_method": true, "net_moment_μB_per_formula_unit": 8.0, "formation_energy_with_spin_orbit_eV_per_atom": -2.279, "band_gap_with_spin_orbit_eV": 0.83, "dimensions_of_bonding": 3, "is_polar": false, "nearest_neighbours_Å": {"Sb–O": 1.92, "Mn–O": 1.95, "Cm–O": 2.34}, "neighbours": {"Mn1 and Mn3": "8 O (2 at 2.08 to 2.17 and 6 at 2.43 to 2.68 Å, the nearest two 180° apart)", "Mn2": "6 O (4 at 1.95 and 2 at 2.15 Å) [MnO₆ octahedron, angles 81 to 99°]", "Cm": "8 O at 2.34 to 2.56 Å", "Sb1 and Sb2": "6 O at 1.92 to 2.00 Å [SbO₆ octahedron, angles 83 to 97°]", "O1": "2 Mn at 2.08 and 2.17 Å and 2 Cm at 2.34 Å", "O2": "2 Sb at 1.99 Å (135° apart) and 2 Mn at 2.43 and 2.68 Å", "O3": "1 Sb at 1.92 Å, 1 Mn at 2.15 Å (Sb–O–Mn 127°) and 2 Cm at 2.46 Å", "O4": "2 Sb at 1.99 and 2.00 Å (134° apart), 1 Mn at 2.54 Å and 1 Cm at 2.56 Å", "O5": "2 Mn at 1.95 and 2.61 Å, 1 Sb at 1.96 Å and 1 Cm at 2.55 Å"}, "shortest_distances_of_other_pairs_Å": {"Mn–Cm": 3.59, "Mn–Sb": 3.59, "Cm–Sb": 3.59, "Mn–Mn": 3.64, "Cm–Cm": 3.67, "Sb–Sb": 3.67}, "lowest_mixture_of_other_formulas": [{"formula": "Mn2Cm3Sb3O14", "space_group": "R-3m", "share_of_atoms": 0.625, "formation_energy_eV_per_atom": -2.514, "structure_is_by_analogy": true}, {"formula": "MnSb2O6", "space_group": "P321", "share_of_atoms": 0.23, "formation_energy_eV_per_atom": -1.791, "structure_is_from": "the Materials Project"}, {"formula": "Mn3O4", "space_group": "I4_1/amd", "share_of_atoms": 0.099, "formation_energy_eV_per_atom": -2.061}, {"formula": "Mn2CmO5", "space_group": "Pbam", "share_of_atoms": 0.045, "formation_energy_eV_per_atom": -2.572, "structure_is_by_analogy": true}], "energy_above_that_mixture_meV_per_atom": 13}, "structure": {"cell": {"a": 12.318, "b": 7.343, "c": 7.279, "beta": 124.25}, "sites": [["Mn", "2a", 0, 0, 0], ["Mn", "2b", 0, 0.5, 0], ["Mn", "2c", 0, 0, 0.5], ["Cm", "4f", 0.25, 0.25, 0.5], ["Sb", "2d", 0, 0.5, 0.5], ["Sb", "4e", 0.25, 0.25, 0], ["O", "4i", 0.1078, 0, 0.3598], ["O", "4i", 0.1759, 0, 0.9414], ["O", "4i", 0.4113, 0, 0.6481], ["O", "8j", 0.1221, 0.295, 0.6774], ["O", "8j", 0.1279, 0.3054, 0.0837]], "relaxed_in": "r²SCAN+U (U = 1.7 eV on Mn)", "before_relaxation": {"source": "a guess, made by putting other elements into another crystal's structure, with its cell estimated from like compounds, by learned potentials and a fit to DFT's volumes", "space_group": "C2/m", "cell": {"a": 12.368, "b": 7.363, "c": 7.295, "beta": 124.37}, "sites": [["Mn", "2a", 0, 0, 0], ["Mn", "2b", 0, 0.5, 0], ["Mn", "2c", 0, 0, 0.5], ["Cm", "4f", 0.25, 0.25, 0.5], ["Sb", "2d", 0, 0.5, 0.5], ["Sb", "4e", 0.25, 0.25, 0], ["O", "4i", 0.1081, 0, 0.3607], ["O", "4i", 0.174, 0, 0.9297], ["O", "4i", 0.4115, 0, 0.65], ["O", "8j", 0.1242, 0.2971, 0.6766], ["O", "8j", 0.1264, 0.3014, 0.0821]]}}, "notes_on_the_results": {"notes": ["Through its 8 O, Mn1 shares edges with 4 Mn, 4 Cm and 4 Sb. Through its 6 O, Mn2 shares edges with 2 Mn and 4 Cm, and corners with 6 Sb. Through its 8 O, Mn3 shares edges with 2 Mn, 4 Cm and 6 Sb. Through its 8 O, Cm shares edges with 6 Mn, 2 Cm and 4 Sb. Through its 6 O, Sb1 shares edges with 2 Mn and 4 Cm, and corners with 2 Mn and 4 Sb (Sb–O–Sb 134°). Through its 6 O, Sb2 shares edges with 4 Mn and 2 Cm, and corners with 2 Mn and 4 Sb (Sb–O–Sb 134 to 135°).", "The formation energy is relative to Mn's fitted energy, antiferromagnetic distorted double hcp Cm, rhombohedral Sb and O₂'s fitted energy.", "The relaxed crystal is itself among the listed phases, one built by analogy with a form of Nd₂Mn₃Sb₃O₁₄.", "Occupations of the d shells' natural orbitals, out of 1 for each spin, with U = 1.7 eV on Mn: Mn1, majority 1.00 × 4, 0.98 and minority 0.09, 0.04, 0.03, 0.02 × 2; Mn2, majority 1.00 × 2, 0.99, 0.98, 0.44 and minority 0.24, 0.15, 0.08, 0.06, 0.05; Mn3, majority 1.00 × 4, 0.97 and minority 0.10, 0.04 × 2, 0.03, 0.02.", "The electrons with a U may settle in several states, and this is the lowest that a search found in this cell.", "The band gap is indirect, from the zone-boundary point k = (1, 0, 0) to a point near k = (1, 0.37, −0.5). Both edges of the gap belong to the majority spin. The least direct gap within one spin lies at a point near k = (0.81, 0.46, −0.28). Here k is in the reciprocal axes of the conventional cell."]}, "run_times": {"relaxation_and_ground_state": ["r²SCAN+U single point, 4 runs (22 atoms, spin-polarised): from 41 s (24 k-points, light settings) to 3.0 min (36 k-points) on 4 vCPUs (Intel Xeon), summing to 6.9 min.", "r²SCAN+U single point, 36 runs (spin-polarised): from 15 s (22 atoms, 48 k-points, light settings) to 5.5 min (44 atoms, 72 k-points) on 16 vCPUs, summing to 33 min.", "r²SCAN+U search for the lowest filling of the orbitals, 2 runs (22 atoms, 2×2×2 k-mesh, spin-polarised, light settings): 32 to 93 s each on 4 vCPUs (Intel Xeon).", "r²SCAN+U relaxation, 3 runs (spin-polarised): from 2.8 min (22 atoms, 4×4×4 k-mesh, 7 steps) to 23 min (44 atoms, 72 k-points, 5 steps) on 16 vCPUs (Intel Xeon), summing to 31 min.", "r²SCAN+U single point with band energies, 4 runs (22 atoms, spin-polarised): from 27 s (24 k-points, bands at 17 k-points) to 1.8 min (144 k-points, bands at 79 k-points) on 16 vCPUs (Intel Xeon), summing to 5.1 min.", "r²SCAN+U+SOC single point with band energies, 2 runs (22 atoms, 24 k-points): 2.8 min (bands at 17 k-points) and 21 min (with a search for the band edges over many further k-points) on 16 vCPUs (Intel Xeon).", "Together these used 26 vCPU-hours."]}}